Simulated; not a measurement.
{"formula": "AgBiZnO4", "space_group": "Imma", "property": "Seebeck coefficient against doping and temperature", "of": {"carriers": "electrons"}, "method": {"name": "Boltzmann equation at a constant relaxation time, on HSE06's bands with spin–orbit coupling, as our own script fitted them to its levels and r²SCAN's", "program": "The DFT code and BoltzTraP2 26.3.1", "known_error": "In our tests on five undoped semimetals at 300 K, it had the wrong sign in two, and missed the measured coefficients by 8 to 79 μV/K, while it gave another, Fe₂VAl, a false gap of about 1 eV. In later tests with the DFT code on ScAs and WSi₂, whose bands overlap by over 1 eV, it had the right signs, and missed their small coefficients by up to 7 μV/K. In our tests on 16 doped crystals with gaps under 1 eV in r²SCAN, it missed 66 measured coefficients by 20 μV/K in the median, and nine in ten by under 70."}, "notes": ["BoltzTraP2 interpolated the bands from 196 k-points that symmetry leaves distinct, and misses further points near the edges by about 2 meV.", "The undoped values hang on the gap, and the coefficient above all on the assumption that electrons and holes have the same relaxation time. At 300 K they hold only for a perfect crystal, since a real one's defects can outnumber so few carriers.", "Each mass is that of one parabolic band with as many electrons and the same conductivity or Seebeck coefficient. Those are of the electrons alone, and count the undoped crystal's own among them.", "The values without an axis are for grains of all orientations side by side.", "While one sign of carrier conducts, the coefficient depends on how the relaxation time changes with energy, and not on its length. The second set of values has scattering in proportion to the density of states, which in doped crystals missed measurements by more, nearly always falling short, and sometimes had the wrong sign.", "The highest power factor is sought among the dopings of 10¹⁷ to 10²¹ per cm³ that give the coefficient the carriers' own sign, and leave the Fermi level within 0.5 eV of the gap.", "Doping only moves the Fermi level in the static crystal's bands, which is crude at 10²¹ per cm³. Phonon drag and polarons are left out, and whether the crystal can be so doped or so heated isn't calculated.", "The remaining notes are on the crystal's structure and ground state.", "r²SCAN puts Cu's and Ag's filled d levels too high, so such a compound's gap is typically 0.8 to 1.5 eV too narrow, and can close."], "caution": "Some of these results are doubtful; see the notes after them.", "values": {"net_doping_per_cm3": [1e+18, 1e+19, 1e+20, 1e+21], "seebeck_coefficient_microvolt_per_K": {"300 K": [-324, -146, -42, null], "600 K": [-258, -214, -83, null], "900 K": [-188, -184, -117, null]}, "seebeck_coefficient_with_scattering_by_density_of_states_microvolt_per_K": {"300 K": [-270, -102, -19, null], "600 K": [-236, -165, -42, null], "900 K": [-160, -147, -66, null]}, "seebeck_coefficient_by_axis_microvolt_per_K": {"a": {"300 K": [-329, -149, -42, null], "600 K": [-252, -215, -81, null], "900 K": [-184, -182, -114, null]}, "b": {"300 K": [-326, -149, -46, null], "600 K": [-257, -220, -89, null], "900 K": [-190, -188, -125, null]}, "c": {"300 K": [-319, -141, -40, null], "600 K": [-262, -211, -79, null], "900 K": [-189, -183, -112, null]}}, "conductivity_over_relaxation_time_1e18_per_ohm_m_s": {"300 K": [0.1, 0.97, 7.9, null], "600 K": [0.42, 1.0, 7.7, null], "900 K": [1.9, 2.2, 7.5, null]}, "conductivity_over_relaxation_time_by_axis_1e18_per_ohm_m_s": {"a": {"300 K": [0.092, 0.9, 7.4, null], "600 K": [0.4, 0.95, 7.2, null], "900 K": [1.8, 2.1, 7.1, null]}, "b": {"300 K": [0.08, 0.78, 6.9, null], "600 K": [0.35, 0.83, 6.8, null], "900 K": [1.7, 1.9, 6.8, null]}, "c": {"300 K": [0.13, 1.2, 9.3, null], "600 K": [0.52, 1.2, 9.0, null], "900 K": [2.3, 2.7, 8.7, null]}}, "undoped_seebeck_coefficient_microvolt_per_K": {"300 K": -510, "600 K": -258, "900 K": -188}, "undoped_seebeck_coefficient_with_scattering_by_density_of_states_microvolt_per_K": {"300 K": -547, "600 K": -246, "900 K": -161}, "undoped_seebeck_coefficient_by_axis_microvolt_per_K": {"a": {"300 K": -476, "600 K": -251, "900 K": -185}, "b": {"300 K": -498, "600 K": -256, "900 K": -190}, "c": {"300 K": -541, "600 K": -266, "900 K": -190}}, "undoped_conductivity_over_relaxation_time_1e18_per_ohm_m_s": {"300 K": 0.0041, "600 K": 0.38, "900 K": 1.9}, "undoped_conductivity_over_relaxation_time_by_axis_1e18_per_ohm_m_s": {"a": {"300 K": 0.0038, "600 K": 0.36, "900 K": 1.8}, "b": {"300 K": 0.0033, "600 K": 0.31, "900 K": 1.6}, "c": {"300 K": 0.0052, "600 K": 0.47, "900 K": 2.2}}, "undoped_carriers_of_each_sign_per_cm3": {"300 K": 3.8e+16, "600 K": 3.9e+18, "900 K": 2.2e+19}, "fermi_level_above_the_conduction_band_bottom_eV": {"300 K": [-0.03, 0.05, 0.25, null], "600 K": [-0.04, 0.02, 0.24, null], "900 K": [0.03, 0.05, 0.22, null]}, "conductivity_mass_in_electron_masses": {"300 K": [0.28, 0.29, 0.36, null], "600 K": [0.31, 0.31, 0.37, null], "900 K": [0.34, 0.35, 0.38, null]}, "seebeck_mass_in_electron_masses": {"300 K": [0.27, 0.27, 0.31, null], "600 K": [0.28, 0.28, 0.31, null], "900 K": [0.3, 0.3, 0.32, null]}, "highest_power_factor_over_relaxation_time_1e10_W_per_m_K2_s": {"300 K": 2.1, "600 K": 5.7, "900 K": 10}, "doping_at_that_power_factor_per_cm3": {"300 K": 1e+19, "600 K": 4e+19, "900 K": 9e+19}, "seebeck_coefficient_at_that_power_factor_microvolt_per_K": {"300 K": -133, "600 K": -132, "900 K": -120}, "gap_of_these_bands_eV": 0.37}, "structure": {"cell": {"a": 6.229, "b": 6.68, "c": 9.258}, "sites": [["Ag", "4e", 0, 0.25, 0.657], ["Bi", "4a", 0, 0, 0], ["Zn", "4c", 0.25, 0.25, 0.25], ["O", "8h", 0, 0.0414, 0.2242], ["O", "8i", 0.2252, 0.25, 0.0069]], "relaxed_in": "r²SCAN", "starting_structure": "a calculated one from the Alexandria database"}, "ground_state": {"method": "r²SCAN", "program": "dft", "energy_above_hull_meV_per_atom": 80, "magnetic_order": "none"}, "notes_on_the_results": {"notes": ["The bands are r²SCAN's, corrected by a fit to HSE06's own levels at 62 k-points. Near the edges the fit misses a point that is left out of it by about 7 meV, on average.", "The bands have a gap of 0.37 eV, against an overlap of 0.06 eV in r²SCAN with spin–orbit coupling.", "Within 0.3 eV of their bottom, the conduction bands have minima at Γ (one valley).", "If the real crystal has a gap, even HSE06 may leave it too narrow or closed, since the structure was relaxed without one, which can move the bonds that set it.", "The undoped crystal's own electrons and holes change the coefficient by 10 μV/K or more up to 10¹⁹ per cm³ at 600 K and up to 10¹⁹ at 900 K, and the second set's often at heavier doping and lower temperature too. Those values hang on the gap, and on giving electrons and holes the same relaxation time.", "A null Seebeck coefficient at one doping is where the Fermi level would lie over 0.5 eV beyond the gap, which wasn't calculated.", "The remaining notes are on the crystal's structure and ground state.", "Spin–orbit coupling takes the ground state's density of states at the Fermi level from 0.08 to 0.00 per eV per atom."]}, "run_times": {"this_property": ["r²SCAN+SOC single point with band energies, 7 runs (14 atoms, 288 k-points): from 19 s (bands at 8 k-points) to 71 s (bands at 18 k-points) on 16 vCPUs (Intel Xeon), summing to 5.0 min.", "Gaussian-process model of a hybrid's correction to the bands, 5 runs: 1 to 3 s each on 4 vCPUs (AMD EPYC), summing to 10 s.", "HSE06+SOC single point with band energies, 5 runs (14 atoms, 3×3×3 k-mesh, light settings): from 86 s (bands at 9 k-points) to 2.5 min (bands at 12 k-points) on 16 vCPUs (Intel Xeon), summing to 10 min.", "BoltzTraP2, band interpolation and Boltzmann transport (14 atoms, 8 bands, 196 irreducible k-points): 10 s on 4 vCPUs (AMD EPYC).", "BoltzTraP2, band interpolation and search for valleys (14 atoms, 8 bands, 196 irreducible k-points): 9 s on 4 vCPUs (AMD EPYC).", "Together these used 4.1 vCPU-hours."]}}